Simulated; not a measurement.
{"formula": "CaLaBi", "space_group": "I4/mmm", "property": "electric field gradients and quadrupole couplings", "method": {"name": "r²SCAN+rVV10", "program": "dft", "known_error": "These runs use the DFT code's usual PAW data, as the ground state did."}, "notes": ["Spin–orbit coupling is left out, which can move the gradients at and beside Bi. In our tests it moved some heavy elements' by next to nothing, and Bi's in Bi₂Se₃ by over half.", "The gradients are those of the magnetic state, whose order, uneven filling of the orbitals or slight distortion can give a site a gradient or an asymmetry that the structure's symmetry forbids. Where it makes a site's atoms differ, the largest is given. An NQR line leaves out the hyperfine field of that order, which would split it."], "caution": "Some of these results are doubtful; see the notes after them.", "values": {"sites": {"Ca": {"Vzz_1e21_V_per_m2": 0.95, "asymmetry": 0.56, "isotope": "43Ca", "quadrupole_coupling_size_MHz": 0.939, "highest_NQR_line_MHz": 0.195}, "La": {"Vzz_1e21_V_per_m2": 0.68, "asymmetry": 0.0, "isotope": "139La", "quadrupole_coupling_size_MHz": 3.38, "highest_NQR_line_MHz": 0.725}, "Bi": {"Vzz_1e21_V_per_m2": -1.27, "asymmetry": 0.0, "Vzz_axis": "along c (towards a neighbouring La)", "isotope": "209Bi", "quadrupole_coupling_size_MHz": 12.9, "highest_NQR_line_MHz": 2.16}}}, "structure": {"cell": {"a": 4.746, "c": 17.645}, "sites": [["Ca", "4c", 0, 0.5, 0], ["La", "4e", 0, 0, 0.1786], ["Bi", "4e", 0, 0, 0.3678]], "relaxed_in": "r²SCAN+rVV10", "starting_structure": "a calculated one from the Open Quantum Materials Database"}, "ground_state": {"method": "r²SCAN+rVV10", "program": "dft", "energy_above_hull_meV_per_atom": 5, "magnetic_order": "antiferromagnetic"}, "notes_on_the_results": {"notes": ["The gradients are for atoms at rest. Vzz is the tensor's principal value of largest size. A coupling is the size of eQVzz/h, for the isotope's tabulated quadrupole moment Q (Stone, IAEA, INDC(NDS)-0833, 2021, and for Bi arXiv:2503.19488).", "At Ca and La, a coarser mesh of k-points may change the gradient by up to a quarter, or by 0.04 × 10²¹ V/m² where it is small.", "The remaining notes are on the crystal's structure and ground state.", "Only some starts reach its moments, and DFT often gives such a metal moments that the real one lacks, so this one's may not be real."]}, "run_times": {"this_property": ["r²SCAN+rVV10 single point with electric field gradients (6 atoms, 1,944 k-points, spin-polarised): 4.2 min on 4 vCPUs (Intel Xeon).", "r²SCAN+rVV10 single point with electric field gradients on a coarser k-mesh as a check (6 atoms, 1,125 k-points, spin-polarised): 2.1 min on 4 vCPUs (Intel Xeon).", "Together these used 25 vCPU-minutes."]}}